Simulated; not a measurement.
{"formula": "Be4B", "space_group": "P4/nmm", "property": "the elastic constants, and the bulk, shear and Young's moduli", "method": {"name": "small strains, starting from the crystal as relaxed in MS2", "program": "VASP 6.6.1", "run_in": "MS2", "as_run": ["VASP strained the relaxed crystal, in MS2."], "in_general": "The cell is strained slightly along each independent direction, its atoms are relaxed, and the elastic constants are read from the stresses, in the ground state's own method and magnetic order. The moduli are Hill's means for a dense polycrystal at 0 K. They say how a perfect crystal gives at first, and nothing of when it yields or breaks. Our DFT code, VASP or ABINIT gives the forces and stresses, and our own scripts fit the constants to them. Outside our DFT code they also relax the atoms, and they correct VASP's stress for its cutoff."}, "notes": ["VASP strained the relaxed crystal, in MS2."], "structure": {"origin_choice": 2, "cell": {"a": 3.335, "c": 6.992}, "sites": [["Be", "2a", 0.75, 0.25, 0], ["Be", "2c", 0.25, 0.25, 0.4808], ["Be", "4f", 0.75, 0.25, 0.3033], ["B", "2c", 0.25, 0.25, 0.1686]], "relaxed_in": "MS2", "starting_structure": "a measured one from the Crystallography Open Database"}, "values": {"bulk_modulus_in_GPa": 143, "shear_modulus_in_GPa": 154, "Young's_modulus_in_GPa": 340}, "notes_on_the_results": {"notes": ["Elastic constants in GPa (atoms relaxed under strains of about 2%, x along a and y in the plane of a and b): C₁₁ = 382, C₁₂ = −9.4, C₁₃ = 57.3, C₃₃ = 310, C₄₄ = 178, C₆₆ = 111.", "A polycrystal, by Hill's mean: bulk modulus 143 GPa, shear modulus 154 GPa, Young's modulus 340 GPa, Poisson's ratio 0.10."]}, "run_times": {"this_calculation": ["The learned potential PET-OMat, finite-difference Hessian to precondition DFT's relaxation, 4 runs (10 atoms): 8 to 9 s each on 4 vCPUs (AMD EPYC), summing to 35 s.", "VASP, MS2 relaxation in a fixed cell for the elastic constants, 4 runs (10 atoms, 2,601 k-points): from 2.3 min (2 steps) to 6.5 min (3 steps) on 16 vCPUs, summing to 17 min.", "Together these used 4.5 vCPU-hours."]}}